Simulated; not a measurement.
{"formula": "Y5Fe2Bi", "space_group": "I4/mcm", "property": "orbital make-up of the electronic states", "method": {"name": "r²SCAN, with Löwdin's projections of the states", "program": "our DFT code", "known_error": "In our tests on 61 crystals, our DFT code and VASP agreed within 0.05 eV on a centre and 1 point on a share nine times in ten, but another choice of orbitals often changes a share by 10 to 60% of itself, and typically moves a centre by 0.1 eV, or by 0.3 for an early metal's d and 0.7 for a metal's p."}, "notes": ["Our DFT code projects the states on free atoms' orbitals, made orthogonal by Löwdin's method, and our own script averages over energy, so counts and shares are approximate.", "A shell's centre is the mean energy of the middle 80% of its filled states, over all its element's atoms, and its marks are the means around their 10% and 90% points. Its count includes its share of the bonds, so a formally empty shell has one too.", "Energies are from the Fermi level, and states are counted down to −12 eV, or −17 for Y 4d, Bi 6s and Bi 6p. A shell may have gaps between its marks, so its centre is a mean and needn't be a level. Weight in a distant band can pull a mark far out, and the centre too.", "Densities of states are of both spins, and are converged to about 5%, except beside narrow peaks and in dips. Those at the Fermi level are averaged over about 0.1 eV, so beside a steep edge they take in its tail.", "The rest of the states lies in shells that aren't named, such as most elements' outer s, or in no orbital, as between the atoms. Most metals' empty p shells aren't projected on, so their neighbours' counts and shares take in part of that weight.", "The d shell of Y is wide enough to take in part of the neighbours' states, so its weight in the filled states and at the Fermi level can be too high.", "These states are calculated without spin–orbit coupling, which would split Bi 6p.", "The remaining notes are on the crystal's structure and ground state.", "r²SCAN puts the magnetic metals Cr, Fe and Co too low in energy beside many of their compounds, so one that has been made can seem unstable, most of all where that element is among its competing phases.", "r²SCAN can give a metal moments that are too large, or that the real one lacks, and can choose the wrong order."], "caution": "The crystal's structure or ground state is in some doubt; see the notes after the results.", "values": {"filled_shells": {"Y 4d": {"electrons_per_atom": 2.1, "centre_eV": -1.63, "lower_mark_eV": -3.7, "upper_mark_eV": -0.4}, "Fe 3d": {"electrons_per_atom": 6.7, "centre_eV": -2.49, "lower_mark_eV": -3.6, "upper_mark_eV": -0.8}, "Bi 6s": {"electrons_per_atom": 1.6, "centre_eV": -11.43, "lower_mark_eV": -11.5, "upper_mark_eV": -10.1}, "Bi 6p": {"electrons_per_atom": 3.9, "centre_eV": -3.06, "lower_mark_eV": -4.1, "upper_mark_eV": -1.4}}, "states_at_the_fermi_level_per_eV_per_atom": 0.42, "mean_states_per_eV_per_atom_in_ranges_from_the_fermi_level": {"−1.5 to 0 eV": 0.98, "−0.3 to 0 eV": 0.44, "0 to 0.3 eV": 0.8, "0 to 1.5 eV": 1.2}, "shares_at_the_fermi_level_percent": {"Y 4d": 66, "Fe 3d": 14, "Bi 6p": 2, "the rest": 18}, "states_at_the_fermi_level_per_eV_per_atom_of_its_element": {"Y 4d": 0.44, "Fe 3d": 0.24, "Bi 6s": 0.004, "Bi 6p": 0.064}}, "structure": {"cell": {"a": 7.554, "c": 14.875}, "sites": [["Y", "4c", 0, 0, 0], ["Y", "16l", 0.1675, 0.6675, 0.1346], ["Fe", "8h", 0.3853, 0.8853, 0], ["Bi", "4a", 0, 0, 0.25]], "relaxed_in": "r²SCAN", "starting_structure": "a calculated one from the Alexandria database"}, "ground_state": {"method": "r²SCAN", "program": "our DFT code", "energy_above_hull_meV_per_atom": 64, "magnetic_order": "antiferromagnetic"}, "notes_on_the_results": {"notes": ["Within 1.5 eV of the Fermi level the density of states, per eV and atom and averaged over about 0.1 eV, is highest (1.62) at −1.05 eV. It stays above half of that from −1.68 to −0.33 eV, which reaches beyond those 1.5 eV. Within 1.5 eV of the Fermi level it is lowest (0.40) at −0.05 eV.", "The remaining notes are on the crystal's structure and ground state.", "In its magnetic order, a distortion strains the crystal by up to 1.4% and shifts atoms by up to 0.05 Å, which is averaged out in the structure that is given."]}, "run_times": {"this_property": ["Our DFT code, r²SCAN single point with density of states (32 atoms, 4×4×4 k-mesh, 384-point k-mesh for the density of states, spin-polarised): 7.7 min on 16 vCPUs (AMD EPYC)."]}}